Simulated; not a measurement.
{"formula": "YTi2Ga2", "space_group": "I4/mmm", "property": "altermagnetism and spin splitting", "method": {"name": "r²SCAN", "program": "dft", "known_error": "Its classing of a given order agreed with a second analysis for all 137 antiferromagnets in our tests, so it is as sure as the calculated order and structure."}, "notes": ["The remaining notes are on the crystal's structure and ground state.", "r²SCAN can give a metal moments that are too large, or that the real one lacks, and can choose the wrong order."], "caution": "The crystal's structure or ground state is in some doubt; see the notes after the results.", "values": {"is_altermagnet": false, "largest_spin_moment_within_a_sphere_μB": 0.86}, "structure": {"cell": {"a": 4.035, "c": 12.081}, "sites": [["Y", "2a", 0, 0, 0], ["Ti", "4d", 0, 0.5, 0.25], ["Ga", "4e", 0, 0, 0.3976]], "relaxed_in": "r²SCAN", "starting_structure": "a calculated one from the Alexandria database"}, "ground_state": {"method": "r²SCAN", "program": "dft", "energy_above_hull_meV_per_atom": 63, "magnetic_order": "antiferromagnetic", "kind_of_order_is_decided_in_this_method": false}, "notes_on_the_results": {"notes": ["In the calculated order, spins are parallel out to 5.71 Å, and opposed in all of the Ti–Ti pairs at 6.04 Å and in none at 6.38 Å. The real crystal's pattern can be another.", "It isn't an altermagnet, since a translation takes one spin's atoms to the other's, which makes the two spins' bands the same at every k-point. None of the orders that were searched is one.", "The remaining notes are on the crystal's structure and ground state.", "The magnetic order is undecided, since the lowest states are too close to rank with confidence."]}}